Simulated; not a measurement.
{"formula": "BeGa2S4", "space_group": "I-42m", "property": "electric field gradients and quadrupole couplings", "method": {"name": "r²SCAN", "program": "dft", "known_error": "In our tests on 74 crystals, 83 quadrupole couplings of various elements lay typically 10% from the measured ones, and within 25% four times in five, though small ones can be far off."}, "notes": ["The gradients are for atoms at rest. Vzz is the tensor's principal value of largest size. A coupling is the size of eQVzz/h, for the isotope's tabulated quadrupole moment Q (Stone, IAEA, INDC(NDS)-0833, 2021).", "The remaining notes are on the crystal's structure and ground state.", "The gap in r²SCAN is typically 20 to 30% too narrow, by our tests."], "structure": {"cell": {"a": 5.174, "c": 10.086}, "sites": [["Be", "2a", 0, 0, 0], ["Ga", "4d", 0, 0.5, 0.25], ["S", "8i", 0.2428, 0.2428, 0.114]], "relaxed_in": "r²SCAN", "starting_structure": "a calculated one, made by putting other elements into a structure from the Materials Project or the Crystallography Open Database and relaxing it with the learned potential PET-OMat"}, "values": {"sites": {"Be": {"Vzz_1e21_V_per_m2": -0.052, "asymmetry": 0.0, "isotope": "9Be", "quadrupole_coupling_size_MHz": 0.066, "highest_NQR_line_MHz": 0.033}, "Ga": {"Vzz_1e21_V_per_m2": 0.25, "asymmetry": 0.0, "Vzz_axis": "along c", "isotope": "69Ga", "quadrupole_coupling_size_MHz": 1.03, "highest_NQR_line_MHz": 0.515}, "S": {"Vzz_1e21_V_per_m2": -11.4, "asymmetry": 0.48, "isotope": "33S", "quadrupole_coupling_size_MHz": 19.1, "highest_NQR_line_MHz": 9.9}}}, "ground_state": {"method": "r²SCAN", "program": "dft", "energy_above_hull_meV_per_atom": 0, "magnetic_order": "none"}, "notes_on_the_results": {"notes": ["By Löwdin's projections, Ga's p orbital along the axis of Vzz holds 0.54 electrons, and the two across it 0.55 each on average. These counts move charge from anions to cations, so they compare only between sites with like neighbours, and to about 0.03 electron. In our tests an imbalance of under 0.2 electron followed the gradient poorly."]}, "run_times": {"this_property": ["r²SCAN single point with electric field gradients (7 atoms, 288 k-points): 10 s on 4 vCPUs (Intel Xeon).", "r²SCAN single point (7 atoms, 288 k-points): 12 s on 4 vCPUs (Intel Xeon).", "Together these used 88 vCPU-seconds."]}}